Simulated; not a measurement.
{"material": "GaN with Ca on 6.25% of the cation sites and compensating vacancies on 2.08% of the N sites, stress-free", "wanted": "its permittivity, stiffness and piezoelectric constants", "series": ["Wurtzites with 3 Ca on cation sites and 1 anion vacancy, in a cell of 48 formula units, stress-free: the host changes", "GaN with 3 X on cation sites and 1 anion vacancy, in a cell of 48 formula units, stress-free: the element X changes", "GaN with 3n Ca on cation sites and n anion vacancies, in a cell of 48 formula units, stress-free: the number n changes"], "method": "Plane-wave PAW DFT in our DFT code, at 0 K, in a neutral periodic cell of 48 formula units, Ga45Ca3N47, with a smooth cutoff centred at 570 eV (510 in HSE06). Structures were searched with the learned potential PET-MAD, and relaxed on the forces of r²SCAN+rVV10. The cations are in one fixed quasi-random arrangement. Vacancies and guest anions are on the lowest sites that a search of the stress-free phase found. The cell's a and c are relaxed, and it keeps its hexagonal shape. Values in r²SCAN, PBEsol, LDA and HSE06 are each relaxed again in that functional, on its own lattice. Gaps are between the last filled and the first empty level on four k-points that include Γ, after a search for lower electronic states. Optical permittivities and Born charges are by perturbation theory, on k-points that our DFT code refines. The ions' harmonic response, the stiffness and the Berry phases are by finite differences on a shifted 2×2×2 k-mesh, and in HSE06 on those four points.", "definitions": "Permittivities are relative and at fixed strain, stiffnesses are at fixed field, and piezoelectric constants are the proper ones. All are those of one domain, with no part from moving walls, hopping defects or a change of phase. Axis 3 is c, from a cation to the anion that it bonds along c, and the tensors are averaged about it. d33f = e33/C33 and e31f = e31 − e33·C13/C33 are a clamped film's, kt² = e33²/(e33² + ε₀·ε33·C33), and the sound speed is the longitudinal one at open circuit. The effective polar frequency is that at which one vibration with all the Born charges' strength would give the ions' part of the permittivity. The shifts are means along axis 3, for a field or a strain along it, and linearity is tested only there. Coordinations are Hoppe's effective ones.", "known_errors": ["Mean errors of r²SCAN+rVV10 against measurements at room temperature, with marks that were set beforehand: undoped wurtzites' stiffness, 5% on 15 values (mark 10%); undoped wurtzites' piezoelectric constants, 17% on 6 values (mark 20%); undoped wurtzites' static permittivity, 8% on 5 values (mark 15%); d33 in wurtzite alloys other than AlScN, 57% on 4 values (mark 30%), which misses; their gain in d33, 37% on 6 changes with doping (mark 50%); wurtzites' optical permittivity, 12% on 11 values (mark 10%) and 37% on 5 changes with doping (mark 50%), which misses.", "For GaN alone, the sizes were off by these amounts: static permittivity +0 to +1% (2 values); stiffness −2 to +5% (5 values); optical permittivity +1% (1 value).", "Most alloys' measured values are films' or resonators', and laboratories differ by up to about half, so that error may not all be the method's. Strained films, GaN's piezoelectric constants and hosts other than AlN, GaN and ZnO weren't checked against measurements.", "Against denser k-meshes, in three alloys, the semilocal permittivities, stiffnesses and e33 moved by 0.2% at most, and the shears' e by under 2%.", "In 8 polar cells VASP, along our DFT code's patterns of shifts, differed on average by 12.6% in the ions' part of ε33, 1.2% in e33 and 0.3% in C33.", "In 12 nitride alloys, the standard deviation between two or three quasi-random arrangements was 0 to 8% in e33, 1 to 12% in d33f and 0 to 5% in ε33."], "phases": {"wurtzite": {"static_permittivity_33": {"r²SCAN+rVV10": 11.35, "r²SCAN": 11.37, "PBEsol": 12.11, "LDA": 11.69, "HSE06": 10.86}, "static_permittivity_11": {"r²SCAN+rVV10": 10.11, "r²SCAN": 10.15, "PBEsol": 10.81, "LDA": 10.41, "HSE06": 9.66}, "optical_permittivity_33": {"r²SCAN+rVV10": 5.81, "r²SCAN": 5.79, "PBEsol": 6.4, "LDA": 6.22, "HSE06": 5.34}, "optical_permittivity_11": {"r²SCAN+rVV10": 5.68, "r²SCAN": 5.65, "PBEsol": 6.26, "LDA": 6.08, "HSE06": 5.22}, "e33_C_per_m2": {"r²SCAN+rVV10": 1.08, "r²SCAN": 0.99, "PBEsol": 1.03, "LDA": 1.11, "HSE06": 1.03}, "e31_C_per_m2": {"r²SCAN+rVV10": -0.41, "r²SCAN": -0.39, "PBEsol": -0.4, "LDA": -0.42, "HSE06": -0.41}, "e15_C_per_m2": {"r²SCAN+rVV10": -0.31, "r²SCAN": -0.28, "PBEsol": -0.3, "LDA": -0.33, "HSE06": -0.29}, "d33_pm_per_V": {"r²SCAN+rVV10": 4.3, "r²SCAN": 4.0, "PBEsol": 4.4, "LDA": 4.5, "HSE06": 4.2}, "d31_pm_per_V": {"r²SCAN+rVV10": -1.9, "r²SCAN": -1.8, "PBEsol": -2.0, "LDA": -2.0, "HSE06": -1.9}, "d15_pm_per_V": {"r²SCAN+rVV10": -3.8, "r²SCAN": -3.4, "PBEsol": -3.8, "LDA": -4.0, "HSE06": -3.4}, "d33f_pm_per_V": {"r²SCAN+rVV10": 3.25, "r²SCAN": 3.0, "PBEsol": 3.28, "LDA": 3.31, "HSE06": 3.1}, "e31f_C_per_m2": {"r²SCAN+rVV10": -0.72, "r²SCAN": -0.67, "PBEsol": -0.69, "LDA": -0.74, "HSE06": -0.7}, "thickness_coupling_kt2_percent": {"r²SCAN+rVV10": 3.4, "r²SCAN": 2.9, "PBEsol": 3.1, "LDA": 3.4, "HSE06": 3.2}, "C33_GPa": {"r²SCAN+rVV10": 332, "r²SCAN": 329, "PBEsol": 314, "LDA": 336, "HSE06": 331}, "C11_GPa": {"r²SCAN+rVV10": 308, "r²SCAN": 306, "PBEsol": 291, "LDA": 310, "HSE06": 312}, "C12_GPa": {"r²SCAN+rVV10": 120, "r²SCAN": 117, "PBEsol": 113, "LDA": 122, "HSE06": 118}, "C13_GPa": {"r²SCAN+rVV10": 95, "r²SCAN": 92, "PBEsol": 90, "LDA": 97, "HSE06": 95}, "C44_GPa": {"r²SCAN+rVV10": 82, "r²SCAN": 83, "PBEsol": 78, "LDA": 82, "HSE06": 86}, "sound_speed_along_c_km_per_s": {"r²SCAN+rVV10": 7.69, "r²SCAN": 7.67, "PBEsol": 7.49, "LDA": 7.64, "HSE06": 7.7}, "gap_eV": {"r²SCAN+rVV10": 1.26, "r²SCAN": 1.3, "PBEsol": 0.95, "LDA": 0.97, "HSE06": 2.11}, "lattice_constants_A": {"r²SCAN+rVV10": [3.215, 5.208], "r²SCAN": [3.223, 5.22], "PBEsol": [3.22, 5.218], "LDA": [3.189, 5.171], "HSE06": [3.224, 5.213]}, "what_explains_them_in_r²SCAN+rVV10": {"c_over_a": 1.62, "mean_u": 0.3799, "least_and_most_buckling_of_a_column_A": [0.39, 0.7], "volume_per_cation_site_A3": 23.31, "density_g_per_cm3": 5.813, "by_element": {"Ga": {"coordination": 3.9, "bond_A": 1.943, "bader_charge_e": 1.65, "born_charge_11_33_e": [2.62, 2.74], "shift_against_N_pm_per_MV_per_cm": 0.26, "shift_against_N_pm_per_percent_of_strain": 0.94}, "Ca": {"coordination": 3.6, "bond_A": 2.251, "bader_charge_e": 1.45, "born_charge_11_33_e": [2.26, 2.4], "shift_against_N_pm_per_MV_per_cm": 0.35, "shift_against_N_pm_per_percent_of_strain": 2.02}, "N": {"coordination": 3.8, "bond_A": 1.947, "bader_charge_e": -1.67, "born_charge_11_33_e": [-2.65, -2.77]}}, "largest_shear_stress_that_the_held_shape_leaves_GPa": 0.2, "vacancies'_and_guest_anions'_sites": [{"what": "anion vacancy", "bonded_sites": ["Ca", "Ga", "Ga", "Ga"], "nearest_dopant_A": 2.0}], "effective_polar_frequency_11_33_per_cm": [533, 498], "ions'_part_of_the_permittivity_33": {"linear": 5.54, "between fields of ±1 MV/cm": 5.54}, "with_the_ions_clamped": {"e33_C_per_m2": -0.77, "C33_GPa": 419}, "ions'_part_of_e33_C_per_m2": {"linear": 1.85, "between strains of ±0.5%": 1.85}}}}, "changes": {"from": "GaN, stress-free", "the wurtzite phase's static permittivity along c": {"r²SCAN+rVV10": 0.81, "r²SCAN": 0.74, "PBEsol": 0.92, "LDA": 0.99, "HSE06": 0.58, "methods_agree_on_the_sign": "yes"}, "the wurtzite phase's e33, in C/m²": {"r²SCAN+rVV10": 0.29, "r²SCAN": 0.26, "PBEsol": 0.28, "LDA": 0.3, "HSE06": 0.26, "methods_agree_on_the_sign": "yes"}, "the wurtzite phase's d33 with its plane clamped, in pm/V": {"r²SCAN+rVV10": 1.29, "r²SCAN": 1.18, "PBEsol": 1.32, "LDA": 1.33, "HSE06": 1.18, "methods_agree_on_the_sign": "yes"}, "the wurtzite phase's thickness coupling kt², in %": {"r²SCAN+rVV10": 1.8, "r²SCAN": 1.5, "PBEsol": 1.6, "LDA": 1.7, "HSE06": 1.6, "methods_agree_on_the_sign": "yes"}, "the wurtzite phase's C33, in GPa": {"r²SCAN+rVV10": -72, "r²SCAN": -70, "PBEsol": -68, "LDA": -73, "HSE06": -70, "methods_agree_on_the_sign": "yes"}}, "r²SCAN+rVV10_structure_of_the_wurtzite_phase": {"cell_A": [[9.644, 0.0, 0.0], [0.0, 11.136, 0.0], [0.0, 0.0, 10.416]], "fractional_positions": {"Ga": "0.9990 0.0007 0.0020; 0.1648 0.2513 0.9999; 0.0020 0.1661 0.2507; 0.1647 0.4169 0.2503; 0.9997 0.9956 0.4980; 0.1654 0.2529 0.4990; 0.0046 0.1634 0.7497; 0.1723 0.4174 0.7502; 0.0018 0.5018 0.0029; 0.1647 0.7488 0.0030; 0.9987 0.6675 0.2507; 0.1613 0.9127 0.2478; 0.9968 0.4975 0.4992; 0.1608 0.7465 0.4986; 0.0005 0.6669 0.7536; 0.1647 0.9162 0.7551; 0.3306 0.0015 0.0026; 0.4988 0.2516 0.9999; 0.3289 0.1709 0.2477; 0.4955 0.4105 0.2458; 0.4972 0.2452 0.4993; 0.3325 0.1664 0.7530; 0.3337 0.4993 0.0012; 0.4896 0.7518 0.9980; 0.3286 0.6677 0.2489; 0.4971 0.9160 0.2447; 0.3265 0.5010 0.4978; 0.4982 0.7434 0.5079; 0.3232 0.6676 0.7511; 0.4935 0.9240 0.7557; 0.6658 0.9997 0.0016; 0.8308 0.2441 0.0019; 0.6645 0.1634 0.2495; 0.8368 0.4092 0.2441; 0.6686 0.9925 0.4977; 0.8323 0.2417 0.4979; 0.6613 0.1612 0.7498; 0.8695 0.3967 0.7650; 0.6631 0.4988 0.0097; 0.8385 0.7536 0.0018; 0.8376 0.9200 0.2501; 0.6709 0.4905 0.4572; 0.8363 0.7489 0.5083; 0.6665 0.7048 0.7613; 0.8361 0.9241 0.7523", "Ca": "0.3374 0.9967 0.4911; 0.5266 0.4315 0.7322; 0.6616 0.6832 0.2638", "N": "0.0008 0.0041 0.1877; 0.1623 0.2532 0.1862; 0.0004 0.1639 0.4396; 0.1609 0.4187 0.4376; 0.0006 0.0011 0.6878; 0.1651 0.2520 0.6888; 0.9988 0.1670 0.9368; 0.1649 0.4176 0.9380; 0.9982 0.4997 0.1889; 0.1632 0.7460 0.1885; 0.9937 0.6607 0.4404; 0.1453 0.9025 0.4299; 0.9956 0.5006 0.6885; 0.1607 0.7520 0.6881; 0.9993 0.6651 0.9386; 0.1634 0.9152 0.9438; 0.3284 0.0029 0.1934; 0.4993 0.2457 0.1878; 0.3294 0.1886 0.4289; 0.4981 0.4150 0.4431; 0.3272 0.0001 0.7077; 0.4989 0.2366 0.6841; 0.3312 0.1689 0.9422; 0.5005 0.4183 0.9489; 0.3311 0.4991 0.1911; 0.4739 0.7590 0.1762; 0.3321 0.6661 0.4384; 0.5275 0.8932 0.4261; 0.3195 0.5085 0.6820; 0.4924 0.7531 0.6961; 0.3276 0.6647 0.9366; 0.4994 0.9187 0.9415; 0.6673 0.9987 0.1878; 0.8337 0.2440 0.1882; 0.6652 0.1613 0.4380; 0.8376 0.4066 0.4364; 0.6659 0.9957 0.6880; 0.8299 0.2477 0.6880; 0.6648 0.1657 0.9378; 0.8321 0.4150 0.9415; 0.6675 0.4871 0.1961; 0.8523 0.7616 0.1819; 0.6693 0.6516 0.4899; 0.8342 0.9124 0.4398; 0.8383 0.7557 0.6958; 0.6657 0.6669 0.9405; 0.8326 0.9192 0.9380"}}, "run_times": ["one phase's search with PET-MAD, and its r²SCAN+rVV10 relaxations in our DFT code, 2 runs (95 atoms): 1,159 to 2,005 s each on 8 vCPUs (AMD EPYC, Intel Xeon).", "r²SCAN+rVV10 relaxations and responses to fields and strains, for 1 phase, in our DFT code (95 atoms): 7,104 s on 16 vCPUs (AMD EPYC 9755).", "the phases relaxed again in r²SCAN, in our DFT code, with steps from PET-MAD (95 atoms): 118 s on 8 vCPUs (Intel Xeon).", "r²SCAN relaxations and responses to fields and strains, for 1 phase, in our DFT code (95 atoms): 7,227 s on 16 vCPUs (Intel Xeon).", "the phases relaxed again in PBEsol, in our DFT code, with steps from PET-MAD (95 atoms): 47 s on 8 vCPUs (AMD EPYC).", "PBEsol relaxations and responses to fields and strains, for 1 phase, in our DFT code (95 atoms): 2,484 s on 16 vCPUs (Intel Xeon 6975P-C).", "the phases relaxed again in LDA, in our DFT code, with steps from PET-MAD (95 atoms): 52 s on 8 vCPUs (Intel Xeon).", "LDA relaxations and responses to fields and strains, for 1 phase, in our DFT code (95 atoms): 1,027 s on 16 vCPUs (AMD EPYC).", "HSE06 relaxations and responses to fields and strains, for 1 phase, in our DFT code (95 atoms): 8,583 s on 16 vCPUs (AMD EPYC)."]}